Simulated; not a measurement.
{"formula": "NaAu2PSe4", "space_group": "I222", "property": "spin–orbit splittings at the band edges", "method": {"name": "r²SCAN with spin–orbit coupling", "program": "dft", "known_error": "In our tests on 11 semiconductors with no atom heavier than tellurium, r²SCAN's split-off energies were typically 5% under the measured ones (in Carrier and Wei, arXiv:cond-mat/0403409), while its gaps are usually too narrow, and its spin splittings have had only one test against measurement (Sakano et al., arXiv:1205.3005)."}, "notes": ["The bands, and so the gap, were made self-consistent with spin–orbit coupling, with no atom moved.", "Coordinates of k are in the reciprocal axes of the conventional cell.", "The remaining notes are on the crystal's structure and ground state.", "The gap in r²SCAN+rVV10 is typically 20 to 30% too narrow, by our tests."], "structure": {"cell": {"a": 6.412, "b": 7.018, "c": 8.941}, "sites": [["Na", "2a", 0, 0, 0], ["Au", "4h", 0.5, 0.2852, 0], ["P", "2d", 0, 0.5, 0], ["Se", "8k", 0.1908, 0.3197, 0.8442]], "relaxed_in": "r²SCAN+rVV10", "starting_structure": "a calculated one from the Alexandria database"}, "values": {"r²SCAN_gap_without_the_coupling_eV": 1.13, "r²SCAN_gap_with_the_coupling_eV": 1.07, "valence_top_at": "near k = (0.06, 0, 1)", "conduction_bottom_at": "near k = (0.09, 0, 0.99)", "valence_spin_splitting_meV": 25, "valence_spin_splitting_coefficient_α_eV_Å": 0.21, "conduction_spin_splitting_meV": 35, "conduction_spin_splitting_coefficient_α_eV_Å": 0.22}, "ground_state": {"method": "r²SCAN+rVV10", "program": "dft", "energy_above_hull_meV_per_atom": 58, "magnetic_order": "none"}, "notes_on_the_results": {"notes": ["Without the coupling, neither edge is a threefold level that lies clear of the other bands, so no split-off energy is given.", "Spins at the valence edge: the band's two branches lie 25 meV apart. The edge lies 0.061 Å⁻¹ from the zone-boundary point k = (0, 0, 1), where time reversal makes them meet, and 5.8 meV higher than the band there. Near that point they part by 2αk, with a linear coefficient α of 0.21 eV Å across [0 0 1] and next to nothing along it. The spins point towards the point or away from it, in a radial pattern, one way where k lies along [0 0 1] and the other way where it lies across that. Their component along any one axis makes up at most 57% of their squared length, with each direction of k weighted by its splitting squared. Rashba's pattern makes up 0% of the spins' squared length, with the same weights.", "Spins at the conduction edge: the band's two branches lie 35 meV apart. The edge lies 0.092 Å⁻¹ from the zone-boundary point k = (0, 0, 1), where time reversal makes them meet, and 13 meV lower than the band there. Near that point they part by 2αk, with a linear coefficient α of 0.22 eV Å along [1 0 0], 0.06 along [0 0 1], and next to nothing at right angles to both. The spins keep mostly to one axis, along [1 0 0]. Their component along it makes up 93% of their squared length, with each direction of k weighted by its splitting squared. Rashba's pattern makes up 0% of the spins' squared length, with the same weights."]}, "run_times": {"this_property": ["r²SCAN single point, 2 runs (8 atoms): 12 s (48 k-points) and 22 s (192 k-points) on 4 vCPUs (Intel Xeon).", "r²SCAN single point with band energies, 2 runs (8 atoms, 48 k-points): 15 s (bands at 4 k-points) and 33 s (bands at 70 k-points) on 4 vCPUs (Intel Xeon).", "r²SCAN+SOC single point with band energies (8 atoms, 48 k-points, with a search for the band edges over many further k-points): 29 s on 16 vCPUs (Intel Xeon).", "Together these used 13 vCPU-minutes."]}}